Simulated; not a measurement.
{"formula": "MnPd6Pt2", "space_group": "C2/m", "property": "orbital make-up of the electronic states", "method": {"name": "r²SCAN, with Löwdin's projections of the states", "program": "our DFT code", "known_error": "In our tests on 61 crystals, our DFT code and VASP agreed within 0.05 eV on a centre and 1 point on a share nine times in ten, but another choice of orbitals often changes a share by 10 to 60% of itself, and typically moves a centre by 0.1 eV, or by 0.3 for an early metal's d and 0.7 for a metal's p."}, "notes": ["Our DFT code projects the states on free atoms' orbitals, made orthogonal by Löwdin's method, and our own script averages over energy, so counts and shares are approximate.", "A shell's centre is the mean energy of the middle 80% of its filled states, over all its element's atoms, and its marks are the means around their 10% and 90% points. Its count includes its share of the bonds, so a formally empty shell has one too.", "Energies are from the Fermi level, and states are counted down to −12 eV. A shell may have gaps between its marks, so its centre is a mean and needn't be a level. Weight in a distant band can pull a mark far out, and the centre too.", "Densities of states are of both spins, and are converged to about 5%, except beside narrow peaks and in dips. Those at the Fermi level are averaged over about 0.1 eV, so beside a steep edge they take in its tail.", "The rest of the states lies in shells that aren't named, such as most elements' outer s, or in no orbital, as between the atoms. Most metals' empty p shells aren't projected on, so their neighbours' counts and shares take in part of that weight.", "These states are calculated without spin–orbit coupling, which would split Pt 5d.", "The remaining notes are on the crystal's structure and ground state.", "r²SCAN can give a metal moments that are too large, or that the real one lacks, and can choose the wrong order."], "values": {"filled_shells": {"Mn 3d": {"electrons_per_atom": 5.4, "centre_eV": -2.89, "lower_mark_eV": -4.9, "upper_mark_eV": -1.0}, "Pd 4d": {"electrons_per_atom": 9.3, "centre_eV": -2.67, "lower_mark_eV": -4.9, "upper_mark_eV": -0.6}, "Pt 5d": {"electrons_per_atom": 9.0, "centre_eV": -2.94, "lower_mark_eV": -5.0, "upper_mark_eV": -0.5}}, "states_at_the_fermi_level_per_eV_per_atom": 1.39, "mean_states_per_eV_per_atom_in_ranges_from_the_fermi_level": {"−1.5 to 0 eV": 1.59, "−0.3 to 0 eV": 1.68, "0 to 0.3 eV": 0.96, "0 to 1.5 eV": 0.44}, "shares_at_the_fermi_level_percent": {"Pd 4d": 66, "Pt 5d": 26, "Mn 3d": 2, "the rest": 6}, "states_at_the_fermi_level_per_eV_per_atom_of_its_element": {"Mn 3d": 0.27, "Pd 4d": 1.38, "Pt 5d": 1.62}}, "structure": {"cell": {"a": 8.729, "b": 3.924, "c": 8.25, "beta": 107.96}, "sites": [["Mn", "2a", 0, 0, 0], ["Pd", "4i", 0.002, 0, 0.6712], ["Pd", "4i", 0.3317, 0, 0.1103], ["Pd", "4i", 0.3334, 0, 0.4448], ["Pt", "4i", 0.3374, 0, 0.781]], "relaxed_in": "r²SCAN", "starting_structure": "a calculated one from the Alexandria database"}, "ground_state": {"method": "r²SCAN", "program": "our DFT code", "energy_above_hull_meV_per_atom": 24, "magnetic_order": "antiferromagnetic"}, "notes_on_the_results": {"notes": ["Within 1.5 eV of the Fermi level the density of states, per eV and atom and averaged over about 0.1 eV, is highest (1.84) at the lower end of that range. Within 1.5 eV of the Fermi level it is lowest (0.28) at +0.75 eV."]}, "run_times": {"this_property": ["Our DFT code, r²SCAN single point with density of states (18 atoms, 225 k-points, 1,224-point k-mesh for the density of states, spin-polarised): 2.4 min on 16 vCPUs (AMD EPYC)."]}}